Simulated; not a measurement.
{"formula": "CsCdNpTe3", "space_group": "Cmcm", "property": "refractive index and optical absorption", "method": {"name": "r²SCAN+rVV10 by independent particles, moved to HSE06's gap, without excitons, local fields, phonons or spin–orbit coupling", "program": "dft", "known_error": "We have no test on magnets, and in our tests on 54 other crystals with direct gaps over 1.2 eV, it missed the refractive index measured below the gap by 3% on average."}, "notes": ["In a magnet one shift for all transitions is crude, and those within an ion's own shell, which colour many such crystals, are missing. With Np, spin–orbit coupling could lower the edge by anything from almost nothing to about 1.2 eV, and no value from this spectrum is corrected for that. If p, d or f levels of Np and Te form a band edge, spin–orbit coupling mixes them, which can brighten a weak or forbidden transition, though not one that parity forbids, and can shrink the spread between polarisations. r²SCAN+rVV10 misplaces the f levels of Np, so the transitions from or to them are unreliable.", "Spin–orbit coupling, which is left out, splits a partly filled f shell, and may change the gap and this spectrum markedly.", "The onsets share the error of HSE06's gap. We have no test on such magnets, and in our tests on four magnetic dioxides of actinides HSE06 missed the measured gap by 0.3 eV on average.", "The remaining notes are on the crystal's structure and ground state.", "A partly filled 5f shell has several states in r²SCAN, and a calculation can end in one that is up to 0.1 eV per atom above the lowest, with another gap and another ranking of the magnetic orders.", "The ground state's moments on neptunium are the spins alone, without the orbital moments that spin–orbit coupling brings. The real moments on neptunium, and their order, may be quite different, or they may vanish.", "With moments on an open 5f shell, the gap in r²SCAN+rVV10 was typically one to two thirds of HSE06's in our tests, both without spin–orbit coupling, which may narrow them.", "With spin–orbit coupling a gap in r²SCAN+rVV10 is usually too narrow, so it needn't be nearer the real one than the gap without.", "r²SCAN+rVV10 can choose the wrong magnetic order, or give one to a crystal that really has none."], "caution": "The crystal's structure or ground state is in some doubt; see the notes after the results.", "values": {"refractive_index_at_long_wavelengths": 2.54, "electronic_permittivity": 6.44, "refractive_index_at_589_nm": 2.82, "refractive_index_at_589_nm_by_polarisation": {"along a": 3.11, "along b": 2.58, "along c": 2.9}, "birefringence_at_long_wavelengths": 0.257, "birefringence_at_589_nm": 0.53, "abbe_number": null, "onset_of_direct_absorption_at_1_per_μm_eV": 1.83, "onset_above_band_gap_eV": 0.1, "onset_of_direct_absorption_at_10_per_μm_eV": 2.82, "direct_absorption_at_589_nm_per_μm": 9.6, "efficiency_of_an_ideal_solar_cell_0.5_μm_thick_by_direct_absorption_percent": 24.6}, "structure": {"cell": {"a": 4.597, "b": 16.638, "c": 11.987}, "sites": [["Cs", "4c", 0, 0.2526, 0.25], ["Cd", "4c", 0, 0.5403, 0.25], ["Np", "4a", 0, 0, 0], ["Te", "4c", 0, 0.9351, 0.25], ["Te", "8f", 0, 0.3728, 0.5503]], "relaxed_in": "r²SCAN+rVV10", "starting_structure": "a calculated one from the Open Quantum Materials Database"}, "ground_state": {"method": "r²SCAN+rVV10", "program": "dft", "energy_above_hull_meV_per_atom": 0, "magnetic_order": "ferromagnetic", "kind_of_order_is_decided_in_this_method": false}, "notes_on_the_results": {"notes": ["Every transition is moved up by 0.67 eV, which makes the least direct gap 1.82 eV, as in HSE06. The band gap in HSE06 is 1.73 eV, and without phonons nothing is absorbed between the two.", "The transition across r²SCAN+rVV10's least direct gap, at Γ, is weak: its Kane energy 2|p|²/m is 0.52 eV, as a mean over polarisations (1.5 along a, 0.00 along b and 0.08 along c). That is summed over the 3 transitions within about 0.03 eV of the lowest. The first transition at that point whose mean Kane energy is 1 eV or more lies 0.38 eV higher.", "Some polarisation reaches 1 per μm at 1.82 eV, and at 2.44 eV all of them do, a spread of 0.62 eV. By axis, it is first reached at 1.82 eV along a, 2.44 eV along b and 2.27 eV along c.", "Up to 9 eV, the mean ε₂, smoothed by 0.1 eV, has peaks of 1.9 at 2.1 eV and 10 at 4.9 eV.", "Light of 589 nm lies above the direct gap, so the index there is the real part of a complex one, which we haven't tested and which can change fast with the wavelength. The mean index doesn't rise from 656 nm to 486, where it is 2.97 and 2.83, so it has no Abbe number.", "Sunlight (AM1.5G) offers 21.6 mA/cm² above the band gap of 1.73 eV, of which a film 500 nm thick on a mirror, with no reflection at its front, absorbs 18.7 by direct transitions. With only the radiative loss of a perfect absorber with that gap, a film's efficiency would be 24.6%.", "The remaining notes are on the crystal's structure and ground state.", "The magnetic order is undecided, since the lowest states are too close to rank with confidence.", "The gap depends on the order: in r²SCAN+rVV10 and on the same k-points, another state, with opposed spins and no net moment, has a gap that is 0.08 eV wider."]}, "run_times": {"this_property": ["HSE06 single point with band energies, 2 runs (12 atoms, 20 k-points, bands at 8 k-points, spin-polarised): 12 to 19 min each on 16 vCPUs (Intel Xeon).", "PBEsol+U single point, 2 runs (12 atoms, 10 k-points, spin-polarised): 27 s to 5.8 min each on 4 vCPUs (Intel Xeon).", "PBEsol+U search for the lowest filling of the orbitals (12 atoms, 10 k-points, spin-polarised, light settings): 10 min on 4 vCPUs (Intel Xeon).", "r²SCAN+rVV10 single point with independent-particle optics, 2 runs (12 atoms, 96 k-points, spin-polarised): 2.2 min (1 k-point for the optics, 46 empty bands) and 16 min (102 empty bands, k·p interpolation between the k-points) on 16 vCPUs (Intel Xeon).", "Together these used 14 vCPU-hours."]}}